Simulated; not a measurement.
{"material": "A monolayer of SnSiSeTe (Si and Te above, Sn and Se below), of SnS's type", "series": ["Monolayers of SnS's type, with X and Te above, Sn and Se below: the element X changes", "Monolayers of SnS's type, with Si and Te above, X and Se below: the element X changes", "Monolayers of SnS's type, with Si and X above, Sn and Se below: the element X changes", "Monolayers of SnS's type, with Si and Te above, Sn and X below: the element X changes"], "method": "Plane-wave PAW DFT in VASP, with static nuclei and a dipole correction, for a free-standing layer. It's relaxed in r²SCAN+rVV10 at 500 eV and 10×10 k-points, and everything is relaxed again in each of r²SCAN, PBEsol and LDA. In PBEsol and LDA, in which some of its forms have small gaps, the energies of its path and forms are instead from single points on those structures, with 20×20 k-points. The polar form's lattice is relaxed. HSE06 gives single points on the r²SCAN+rVV10 structures, at 350 eV and 8×8 k-points. Levels are generalised Kohn–Sham ones, on the mesh and the lines of symmetry, or for HSE06 on its mesh and at the main method's edges and valleys. Spin–orbit coupling is left out unless it's named, and starts with spin were tried in r²SCAN+rVV10. The layer's type of structure is assumed, and it may never have been made in that form. The polar form is tested by shaking it and relaxing it again without symmetry, in one cell. A reversal is the same in every cell, on the polar form's lattice. Its path is a climbing-image elastic band without symmetry, by way of the lowest of several forms that lie midway between the polarities. Any other of those that lies under that band's top gets a band too, and the lowest top, to within 1%, is the barrier. It's tested for a lower way beside it, by its curvatures or, if it's a midway form, by a shake. HSE06's barrier is only the highest of its energies at the summits and wells of r²SCAN+rVV10's path, and not its own saddle's. Real layers switch by nuclei and moving walls, so the barrier gives no coercive field or Curie temperature. The FFT grids are set by hand, so that compared runs share them, and VASP warns wherever one is under its accurate size.", "definitions": "The layer has two puckered planes, in a rectangular cell of 4 atoms. Its polar shift is the metals' along x (armchair), against the chalcogens that they face across the layer. The polarisation is the dipole per area, from Berry phases on the straight way from no shift, and the effective charge is a metal's share of that dipole over the shift. The potential's step is the electrostatic potential in the vacuum above less that below, and so is positive where the dipole points up. An electron's vacuum level is that much higher below than above. The barrier is the top of the path over the polar form, with that form's lattice held. A free lattice could instead turn its polar axis by way of the form with the shift along the diagonal, which lies far lower.", "known_errors": ["Against measurements, r²SCAN+rVV10's mean absolute error, as a share of their mean, is 0.4% for lattice constants (16 values; 8% in changes between like cases, with 15 of 16 the right way; mark met); 21% for polar displacements in the types of NbOI₂ and CuInP₂S₆ (8 values, mostly too low; 33% in changes between like cases, with 5 of 5 the right way; mark missed); 5% for the metals' pairing in NbOI₂'s type (3 values, mostly too high; 16% in changes between like cases, with 3 of 3 the right way; mark met); and it's right on whether one cell is polar, antipolar or centred for 17 of 17 compounds (mark met). The marks are our own, and were set beforehand. Nearly all those measurements are of bulk crystals, and some at room temperature. They don't include the lattices of SnS, SnSe, GeS or GeSe, on which the methods differ far more.", "Polarisations and barriers weren't checked against measurements. In an early sample of these monolayers, r²SCAN+rVV10's barriers differ from the RPA's by 4.6% (4 cases, mostly above, and 8% at worst). A barrier depends steeply on the lattice. Repeats with other shakes and four times the search found no lower form, and moved the relaxed barriers by up to 0.2 meV a cell in SnS, GeSe and In₂Se₃, and 2.5 meV (0.9%) in CuInP₂S₆.", "In an early sample, Quantum ESPRESSO differs from VASP by 0.1% (2 cases, mostly below, and 0.8% at worst) in the polarisation, and 3.0% (2 cases, and 47% at worst) in the barrier. Each such percentage is the sum of the differences' sizes over the sum of the values'. A later case can differ by more than the sample's worst.", "Band edges and gaps weren't checked against measurements. These methods' gaps, HSE06's included, are usually under a free layer's quasiparticle gap."], "doubts": ["Some of these results are doubtful; see the notes after them."], "verdict": {"r²SCAN+rVV10": "The polar form is a local minimum.", "r²SCAN": "The polar form is a local minimum.", "PBEsol": "The polar form is a local minimum.", "LDA": "The polar form is a local minimum.", "methods_agree_on_whether_it_has_a_stable_polar_form": "yes", "lower_forms": "Another form, listed below or met on the path of reversal, lies under it by at least 226 meV a cell in r²SCAN+rVV10, 278 meV a cell in r²SCAN, 44 meV a cell in PBEsol and 7 meV a cell in LDA."}, "form_relaxed_from_a_polar_start": {"r²SCAN+rVV10": {"lattice_A": [4.471, 4.108], "thickness_A": 2.86, "polar_shift_A": 0.386}, "r²SCAN": {"lattice_A": [4.623, 4.079], "thickness_A": 2.84, "polar_shift_A": 0.468}, "PBEsol": {"lattice_A": [4.224, 4.144], "thickness_A": 2.86, "polar_shift_A": 0.193}, "LDA": {"lattice_A": [4.185, 4.116], "thickness_A": 2.85, "polar_shift_A": 0.181}, "r²SCAN+rVV10_bonds_A": ["Sn: 2 Se at 2.79, 1 Te at 2.90, 2 Se at 3.31", "Si: 1 Se at 2.41, 2 Te at 2.75, 2 Te at 3.36"], "polarisation_pC_per_m": {"r²SCAN+rVV10": 391.0, "r²SCAN": 427.0, "PBEsol": 246.0, "LDA": 242.0, "HSE06": 386.0}, "effective_charge_e": {"r²SCAN+rVV10": 5.8, "r²SCAN": 5.4, "PBEsol": 7.0, "LDA": 7.2, "HSE06": 5.7}, "potential's_step_V": {"r²SCAN+rVV10": -0.592, "r²SCAN": -0.618, "PBEsol": -0.527, "LDA": -0.485, "HSE06": -0.656}, "gap_eV": {"r²SCAN+rVV10": 0.583, "r²SCAN": 0.679, "PBEsol": 0.311, "PBEsol with spin–orbit coupling": 0.234, "LDA": 0.268, "HSE06": 0.795}, "valence_and_conduction_edges_against_the_vacuum_above_eV": {"r²SCAN+rVV10": [-4.393, -3.81], "r²SCAN": [-4.514, -3.835], "PBEsol": [-4.161, -3.85], "PBEsol with spin–orbit coupling": [-4.088, -3.854], "LDA": [-4.27, -4.002], "HSE06": [-4.526, -3.73]}, "their_places": {"r²SCAN+rVV10": ["0.80 of the way from Γ to X", "0.11 of the way from Y to S"], "PBEsol with spin–orbit coupling": ["0.80 of the way from Γ to X", "0.11 of the way from Y to S"], "HSE06": ["0.80 of the way from Γ to X", "0.11 of the way from Y to S"]}}, "other_forms'_energies_on_that_lattice_meV_per_cell": {"with no polar shift": {"r²SCAN+rVV10": 150.01, "r²SCAN": 258.56, "PBEsol": 15.51, "LDA": 12.21, "HSE06": 170.77}, "with the shift turned along y": {"r²SCAN+rVV10": 128.39, "r²SCAN": 239.56, "PBEsol": 8.78, "LDA": 6.89}, "with the cell's two metals shifted opposite ways": {"r²SCAN+rVV10": "relaxes to the polar form", "r²SCAN": 171.19, "PBEsol": "relaxes to the polar form", "LDA": "relaxes to the polar form"}, "relaxed from a start with the two planes slid opposite ways, and the metals close together between the chalcogens": {"r²SCAN+rVV10": -225.75, "r²SCAN": -277.59, "PBEsol": -44.08, "LDA": -6.8}}, "other_forms'_energies_on_their_own_lattices_meV_per_cell": {"with no polar shift": {"r²SCAN+rVV10": 68.24, "r²SCAN": 90.24, "PBEsol": 10.88, "LDA": 8.7}, "with the shift along the diagonal": {"r²SCAN+rVV10": 29.37, "r²SCAN": 42.52, "PBEsol": 3.15, "LDA": 2.55}}, "reversal_with_the_lattice_held": {"barrier_meV_per_cell": {"r²SCAN+rVV10": 128.49, "r²SCAN": 228.89, "PBEsol": 8.78, "LDA": 6.89, "HSE06": 137.74}, "methods_agree_that_the_top_is_above_the_polar_form": "yes", "route": {"r²SCAN+rVV10": "Relaxed along its whole length. At its top the shift is turned along y.", "r²SCAN": "Relaxed along its whole length. At its top the upper and lower metals' shifts are 0.10 and −0.34 Å along x, and their mean is 0.15 Å along y.", "PBEsol": "By the form with the shift turned along y, which is its top to within 0.5 meV.", "LDA": "By the form with the shift turned along y, which is its top to within 0.5 meV."}, "r²SCAN+rVV10_path": {"distance_over_all_atoms_A": [0.0, 0.07, 0.18, 0.25, 0.35, 0.43, 0.53, 0.7, 0.87, 1.03], "energy_meV_per_cell": [0.0, 4.8, 33.2, 62.9, 99.0, 119.2, 128.5, 100.1, 33.8, 0.0], "polar_shift_A": [0.39, 0.36, 0.29, 0.24, 0.16, 0.09, 0.0, -0.16, -0.29, -0.39], "bonds_at_the_top_A": ["Sn: 1 Te at 2.86, 1 Se at 2.89, 1 Se at 2.91, 1 Se at 3.18, 1 Se at 3.19", "Si: 1 Se at 2.40, 1 Te at 2.86, 1 Te at 2.87, 2 Te at 3.25"], "largest_force_left_at_the_top_eV_per_A": 0.012}}, "other_forms_in_larger_cells": {"search": "The learned potential PET-MAD relaxed 96 shaken starts in cells of 1×1, 2×1, 1×2, 3×1 and 2×2, on the polar form's lattice. r²SCAN+rVV10 then roughly relaxed its lowest other forms, which can lead back to one that is listed above.", "r²SCAN+rVV10": [{"cell": "3×1", "energy_over_the_polar_form_meV_per_cell": 15.0, "space_group_within_0.1_A": "P1", "size_of_its_step_V": 0.44, "thickness_A": 5.13}]}, "r²SCAN+rVV10_structure_relaxed_from_a_polar_start": {"cell_A": [[4.4713, 0.0, 0.0], [0.0, 4.1083, 0.0], [0.0, 0.0, 17.0]], "fractional_positions": {"Si": "0.0770 0.0000 0.5708", "Sn": "0.6002 0.5000 0.4164", "Te": "0.4838 0.5000 0.5845", "Se": "0.0208 0.0000 0.4295"}}, "notes_on_the_results": {"doubts": ["In r²SCAN+rVV10 and r²SCAN the Berry phase can't be followed from no shift, as when the gap closes on the way. A polarisation is then given only if its last points are smooth, on the smallest branch that points the way in which it grows.", "In r²SCAN+rVV10 and r²SCAN the gap closes with no polar shift or at the top, so those energies depend more on the k-mesh.", "In PBEsol and LDA the form with slid planes has little or no gap, so its energy depends more on the k-mesh."]}, "run_times": ["r²SCAN+rVV10 relaxation in VASP, 2 runs (4 atoms): 511 to 564 s each on 8 vCPUs (AMD EPYC, Intel Xeon).", "r²SCAN+rVV10 relaxation in VASP, 11 runs (4 to 12 atoms): 125 to 1,220 s each on 16 vCPUs (AMD EPYC, Intel Xeon).", "r²SCAN+rVV10 single point and bands in VASP (4 atoms): 120 s on 32 vCPUs (AMD EPYC).", "r²SCAN+rVV10 elastic band in VASP, 3 runs (4 atoms): 1,676 to 2,088 s each on 32 vCPUs (AMD EPYC).", "r²SCAN+rVV10 Berry phases in VASP (4 atoms): 449 s on 32 vCPUs (AMD EPYC).", "r²SCAN relaxation in VASP, 10 runs (4 atoms): 164 to 1,367 s each on 16 vCPUs (AMD EPYC, Intel Xeon).", "r²SCAN single point and bands in VASP (4 atoms): 174 s on 32 vCPUs (AMD EPYC).", "r²SCAN relaxation in VASP (4 atoms): 509 s on 8 vCPUs (AMD EPYC).", "r²SCAN elastic band in VASP (4 atoms): 2,123 s on 32 vCPUs (AMD EPYC).", "r²SCAN Berry phases in VASP (4 atoms): 366 s on 32 vCPUs (AMD EPYC).", "PBEsol relaxation in VASP, 8 runs (4 atoms): 104 to 563 s each on 8 vCPUs (AMD EPYC, Intel Xeon).", "PBEsol single point and bands in VASP (4 atoms): 102 s on 16 vCPUs (AMD EPYC).", "PBEsol single point and bands with spin–orbit coupling in VASP (4 atoms): 237 s on 32 vCPUs (AMD EPYC).", "PBEsol relaxation in VASP, 2 runs (4 atoms): 236 to 247 s each on 16 vCPUs (AMD EPYC).", "PBEsol elastic band in VASP (4 atoms): 604 s on 32 vCPUs (AMD EPYC).", "PBEsol Berry phases in VASP (4 atoms): 267 s on 16 vCPUs (AMD EPYC).", "PBEsol single points in VASP, 8 runs (4 atoms): 52 to 192 s each on 16 vCPUs (AMD EPYC, Intel Xeon).", "PBEsol single points in VASP, 5 runs (4 atoms): 65 to 101 s each on 32 vCPUs (AMD EPYC, Intel Xeon).", "LDA relaxation in VASP, 8 runs (4 atoms): 87 to 580 s each on 8 vCPUs (AMD EPYC, Intel Xeon).", "LDA single point and bands in VASP (4 atoms): 64 s on 16 vCPUs (Intel Xeon).", "LDA relaxation in VASP, 2 runs (4 atoms): 270 to 314 s each on 16 vCPUs (AMD EPYC).", "LDA elastic band in VASP (4 atoms): 231 s on 32 vCPUs (AMD EPYC).", "LDA Berry phases in VASP (4 atoms): 249 s on 16 vCPUs (AMD EPYC).", "LDA single points in VASP, 8 runs (4 atoms): 77 to 126 s each on 16 vCPUs (AMD EPYC, Intel Xeon).", "LDA single points in VASP, 5 runs (4 atoms): 56 to 73 s each on 32 vCPUs (Intel Xeon).", "HSE06 single point in VASP, 3 runs (4 atoms): 629 to 918 s each on 32 vCPUs (AMD EPYC).", "r²SCAN+rVV10 single points with spin in VASP, 2 runs (4 atoms): 277 to 453 s each on 16 vCPUs (AMD EPYC).", "HSE06 Berry phases in VASP (4 atoms): 1,082 s on 16 vCPUs (AMD EPYC).", "a search for other forms with the learned potential PET-MAD (16 atoms): 70 s on 16 vCPUs (AMD EPYC).", "r²SCAN+rVV10 single points in VASP (12 atoms): 149 s on 16 vCPUs (AMD EPYC)."]}